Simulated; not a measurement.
{"material": "amorphous Sn₆₇Zn₁₇In₁₆ oxide", "family": "amorphous oxide semiconductors", "design": {"base": "Sn", "second": "In", "second_percent": 16, "third": "Zn", "third_percent": 17, "fourth": null, "fourth_percent": 0}, "nominal_atomic_percent": {"In": 5.82, "O": 63.64, "Sn": 24.36, "Zn": 6.18}, "method": "One cell of this glass, which learned potentials quenched from the melt and DFT then relaxed. One cell's values scatter about the glass's. Springs kept the hot anions from pairing. So fast a quench leaves more disorder than a real glass has, and the composition may really crystallise or unmix. VASP then calculated the cells in r²SCAN+rVV10 at one k-point, without spin. A cell counts as relaxed if no force is over 0.15 eV/Å. A learned potential proposes how the ions follow a strain or a field, and directions in which it slides are pinned. That can leave one cell's modulus a fifth too high. The moduli are Voigt's averages, an upper bound. Neighbours are counted within 1.32 times the cation's usual distance to its three nearest anions, and their means are over the cations. The mean bond length averages each kind of bond's median. The formation energy is from the elements' crystals and molecules, whose runs had their own cutoff and k-meshes, with no correction. The electrons' responses are plain r²SCAN's. ε∞ is from our DFT code, by perturbation theory on a 3×3×3 mesh, with the cells as VASP had relaxed them. The ions' part of κ is VASP's, with Born charges from a finite field at one k-point. The spectrum is VASP's, of independent electrons on a 3×3×3 mesh, with the empty bands raised by HSE06's shift. Tauc's line is fitted where α is 30,000 to 200,000 per cm, and no gap is given where it ends well below the cells' lowest transitions. The index is at 633 nm, from our DFT code's ε∞, with that spectrum's dispersion.", "check_against_measurements": {"summary": "Against measurements on dense films and bulk glasses of oxides and oxynitrides, this method's mean error, and its root-mean-square error in a change, were: density 1% low and 5% (45 cases); Young's modulus 18% low and 21% (29 cases); index 1% high and 3% (34 cases); dielectric constant κ 3% low and 37% (76 cases); Tauc gap 13% low and 23% (31 cases, and 1 with no value). Over amorphous materials of all sorts, they were 1% high and 2% for 50 bond lengths, and 1% high and 13% for 53 coordination numbers. No formation energy or thermal conductivity was compared. Those cases had ε∞ from VASP's finite field at one k-point, so the index and κ with our DFT code's ε∞ haven't been compared with measurements.", "properties": {"density": {"bar": "met", "least_change_taken_as_resolved": "12%"}, "Young's modulus": {"bar": "missed, with an error in a change of 21% (23% among films), against a bar of 11% and 64% for predicting no change", "least_change_taken_as_resolved": "26%"}, "refractive index": {"bar": "missed, with an error in a change of 4.1% among films, against a bar of 3.5% and 19% for predicting no change", "least_change_taken_as_resolved": "7%"}, "dielectric constant κ": {"bar": "missed, with an error in a change of 37% (45% among films), against a bar of 15% and 90% for predicting no change", "least_change_taken_as_resolved": "57%"}, "mean bond length": {"bar": "missed, with an error in a change of 2.7% among films, against a bar of 2% and 22% for predicting no change", "least_change_taken_as_resolved": "4%"}, "mean coordination number": {"bar": "missed, with an error in a change of 13% (15% among films), against a bar of 10% and 69% for predicting no change", "least_change_taken_as_resolved": "17%"}}}, "atoms_in_the_cell": {"In": 6, "O": 63, "Sn": 24, "Zn": 6}, "density_g_per_cm3": 6.565, "youngs_modulus_gpa": 127.44, "mean_coordination": 5.556, "mean_bond_length_angstrom": 2.07, "formation_energy_ev_per_atom": -1.737, "static_dielectric_constant": 14.772, "refractive_index": 2.155, "bulk_modulus_gpa": 125.116, "shear_modulus_gpa": 47.901, "electronic_dielectric_constant": 4.378, "hse06_gap_between_levels_at_gamma_ev": 2.242, "failures": [], "structure_from_the_learned_potential": {"cubic_cell_side_angstrom": 10.784, "positions_angstrom": {"In": [[3.287, 1.285, 6.971], [3.693, 4.936, 6.923], [2.29, 10.616, 10.16], [5.534, 8.469, 10.354], [0.861, 6.341, 8.821], [6.687, 4.04, 9.258]], "O": [[2.911, 9.145, 2.135], [7.927, 5.647, 8.461], [8.426, 2.907, 1.835], [0.105, 2.087, 7.758], [9.56, 3.718, 9.415], [6.068, 7.254, 5.534], [5.69, 9.251, 1.671], [0.241, 4.918, 7.377], [1.65, 1.489, 5.536], [4.788, 9.536, 7.022], [2.388, 10.567, 8.053], [4.762, 4.569, 8.759], [9.391, 9.401, 9.738], [6.688, 2.275, 10.544], [2.71, 1.071, 2.941], [9.504, 7.487, 7.681], [5.082, 1.537, 8.123], [3.987, 0.401, 0.401], [2.273, 2.08, 10.453], [9.508, 1.032, 4.227], [2.302, 4.658, 5.156], [0.466, 0.581, 1.897], [2.243, 8.163, 5.957], [9.891, 3.544, 5.551], [7.451, 3.207, 7.438], [7.632, 6.912, 3.117], [5.439, 1.644, 2.642], [2.924, 3.673, 2.518], [3.798, 6.832, 3.842], [1.092, 6.908, 3.434], [5.826, 4.837, 2.699], [7.398, 4.794, 0.371], [9.69, 5.051, 2.627], [10.078, 6.308, 10.444], [5.41, 4.584, 5.765], [6.123, 10.334, 9.763], [1.866, 4.736, 9.668], [3.498, 8.692, 9.806], [4.66, 3.543, 0.448], [9.647, 8.548, 2.148], [4.418, 2.109, 5.439], [10.104, 10.271, 6.57], [8.413, 10.647, 1.25], [8.143, 0.797, 8.548], [6.88, 7.919, 8.694], [7.278, 9.747, 3.96], [0.296, 3.446, 0.665], [6.741, 0.744, 5.968], [9.608, 7.757, 5.085], [7.437, 9.301, 6.571], [7.506, 7.754, 0.513], [2.564, 6.022, 1.168], [2.51, 3.212, 7.495], [1.105, 9.068, 0.13], [7.374, 3.409, 4.367], [8.138, 5.619, 5.81], [0.111, 0.726, 10.059], [4.219, 9.851, 4.247], [5.034, 6.542, 0.149], [3.051, 6.557, 8.061], [0.519, 2.745, 3.39], [0.896, 9.554, 4.378], [1.016, 8.309, 8.181]], "Sn": [[2.522, 5.472, 3.202], [1.035, 3.341, 6.092], [6.618, 5.538, 4.421], [10.28, 10.025, 0.739], [8.659, 7.513, 9.627], [0.192, 8.493, 6.305], [0.72, 0.686, 3.948], [10.012, 0.26, 8.364], [4.333, 10.643, 2.266], [2.592, 8.452, 3.973], [7.619, 8.998, 2.163], [7.635, 7.259, 6.91], [6.356, 3.144, 1.603], [9.081, 4.395, 7.307], [3.717, 5.121, 10.456], [6.252, 2.688, 5.92], [9.383, 4.485, 0.591], [9.278, 2.999, 3.666], [3.063, 8.583, 7.814], [1.634, 2.335, 1.644], [6.416, 10.727, 7.863], [5.823, 9.255, 5.239], [9.827, 6.925, 3.315], [0.756, 3.011, 9.439]], "Zn": [[6.482, 6.224, 1.399], [3.898, 2.494, 3.699], [2.471, 7.875, 0.749], [8.482, 10.637, 5.319], [7.617, 0.599, 10.488], [4.728, 1.82, 10.094]]}}, "structure_relaxed_by_dft": {"cubic_cell_side_angstrom": 10.77, "positions_angstrom": {"In": [[3.285, 1.28, 6.96], [3.68, 4.928, 6.93], [2.279, 10.591, 10.147], [5.524, 8.461, 10.342], [0.842, 6.354, 8.815], [6.676, 4.035, 9.245]], "O": [[2.908, 9.129, 2.126], [7.915, 5.638, 8.445], [8.415, 2.891, 1.825], [0.092, 2.09, 7.745], [9.553, 3.712, 9.395], [6.05, 7.253, 5.53], [5.683, 9.244, 1.669], [0.238, 4.936, 7.353], [1.642, 1.482, 5.534], [4.78, 9.538, 7.014], [2.382, 10.555, 8.04], [4.75, 4.561, 8.756], [9.379, 9.384, 9.718], [6.678, 2.281, 10.524], [2.707, 1.065, 2.943], [9.5, 7.478, 7.673], [5.083, 1.548, 8.107], [3.974, 0.392, 0.399], [2.283, 2.084, 10.432], [9.495, 1.028, 4.21], [2.299, 4.655, 5.155], [0.469, 0.575, 1.889], [2.25, 8.147, 5.944], [9.874, 3.538, 5.539], [7.442, 3.197, 7.427], [7.615, 6.901, 3.118], [5.437, 1.632, 2.638], [2.926, 3.665, 2.512], [3.812, 6.818, 3.831], [1.088, 6.884, 3.446], [5.795, 4.821, 2.708], [7.384, 4.798, 0.375], [9.668, 5.039, 2.623], [10.052, 6.294, 10.435], [5.403, 4.584, 5.775], [6.125, 10.321, 9.755], [1.858, 4.748, 9.649], [3.491, 8.683, 9.794], [4.637, 3.528, 0.463], [9.639, 8.53, 2.147], [4.408, 2.114, 5.433], [10.113, 10.26, 6.549], [8.404, 10.633, 1.25], [8.141, 0.798, 8.532], [6.851, 7.898, 8.674], [7.277, 9.731, 3.954], [0.301, 3.439, 0.661], [6.723, 0.733, 5.95], [9.591, 7.738, 5.084], [7.441, 9.292, 6.573], [7.491, 7.747, 0.512], [2.548, 6.003, 1.174], [2.497, 3.201, 7.501], [1.097, 9.031, 0.13], [7.361, 3.403, 4.361], [8.13, 5.615, 5.794], [0.117, 0.721, 10.048], [4.217, 9.834, 4.241], [5.014, 6.539, 0.159], [3.054, 6.56, 8.052], [0.519, 2.751, 3.382], [0.899, 9.537, 4.368], [1.018, 8.322, 8.167]], "Sn": [[2.525, 5.46, 3.205], [1.031, 3.336, 6.085], [6.595, 5.537, 4.421], [10.267, 10.002, 0.738], [8.636, 7.5, 9.614], [0.201, 8.479, 6.286], [0.723, 0.684, 3.94], [10.009, 0.257, 8.346], [4.327, 10.63, 2.264], [2.597, 8.437, 3.963], [7.61, 8.986, 2.16], [7.633, 7.253, 6.895], [6.346, 3.139, 1.602], [9.069, 4.384, 7.294], [3.707, 5.108, 10.453], [6.242, 2.683, 5.912], [9.368, 4.471, 0.586], [9.263, 2.993, 3.655], [3.067, 8.576, 7.799], [1.637, 2.327, 1.639], [6.41, 10.719, 7.858], [5.824, 9.259, 5.238], [9.811, 6.91, 3.313], [0.77, 3.016, 9.417]], "Zn": [[6.46, 6.215, 1.412], [3.897, 2.491, 3.692], [2.499, 7.854, 0.728], [8.48, 10.622, 5.307], [7.615, 0.614, 10.474], [4.706, 1.818, 10.079]]}}, "run_times": ["melt and quench on the learned potential PET-MAD-S 1.6, 2 runs (102 atoms): 2,024 to 2,833 s each on 16 vCPUs (AMD EPYC, Intel Xeon).", "r²SCAN response to a field in our DFT code, 4 runs (99 to 102 atoms): 26 to 35 s each on one H100."]}